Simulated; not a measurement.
{"material": "amorphous SiO₂/largely crystalline HfO₂ with an oxide layer of Po", "family": "dipole layers between amorphous silica and largely crystalline hafnia", "design": {"dopant": "Po", "codopant": null, "share": 50}, "added_cations_1e14_per_cm2": {"Po": 7.26}, "method": "Learned potentials made this structure. NEP89 quenched the two films, and PET-MAD relaxed them, and then, with every mass set to 25 u, melted the middle of the stack at 5000 K, held it at 3200 K for 4.5 ps, cooled it to 1400 K in 9 ps and then to 100 K, and relaxed it. r²SCAN at 500 eV (PAW, Γ point, dipole correction) then relaxed it for up to 12 steps, towards 0.12 eV/Å. Atoms tagged 0 stayed where the potentials put them, and those tagged 2 moved as one body. The undoped stacks' and crystalline oxides' values were calculated beforehand in the DFT code, with the same PAW files. A threshold shift is the vacuum step of a blank, which is the same stack with a layer of HfO₂, less this stack's.", "check_against_measurements": "This method missed its check: for six elements, differences between mean shifts were 0.32 V off, where 0.25 was allowed and predicting no change gives 0.44. That supports a large change's direction, and not its size. The other quantities are unchecked. No measured shift was compared for Po.", "limits": "There is no silicon channel, gate metal or fixed charge, and the layer was put at the interface by hand. The potentials have no explicit long-range electrostatics. PET-MAD's energies favour large dipoles more than r²SCAN's do, so it probably exaggerates differences between layers. The slab's free faces can set its gap. The melt's height is fixed by an assumed volume for each oxide, which the added thickness mostly repeats.", "note": "This is one small glass. Its step scatters from glass to glass by 0.6 to 1.2 V, depending on the layer, so only the mean of many is a prediction. A state's shares are as the DFT code divides it among the atoms, and another division would give other shares.", "zero_of_the_shifts": "The blank only adds HfO₂ to HfO₂, which should shift nothing, yet its vacuum step lies 0.26 ± 0.05 V from that of the stack with no layer, for an unknown cause. So the zero of these shifts is unsure by about that much, and those from the blank were mostly more negative than the measured ones.", "threshold_shift_of_all_cells_V": {"mean": -0.785, "standard_error": 0.059, "cells": 126, "mean_from_the_stack_with_no_layer": -0.517}, "r2SCAN": {"vacuum_step_hafnia_less_silica_eV": -0.331, "slab_gap_eV": 2.948, "highest_filled_state_shares": {"O": 0.95, "Si": 0.0, "Hf": 0.02, "Po": 0.02}, "lowest_empty_state_shares": {"O": 0.49, "Si": 0.01, "Hf": 0.02, "Po": 0.47}, "threshold_shift_V": -0.959, "largest_force_left_eV_per_angstrom": 0.72, "dopants": {"Po": {"effective_coordination_number": 3.36, "oxygen_bond_angstrom": 2.07, "share_of_its_oxygens_on_Si": 0.15, "share_of_its_oxygens_on_Hf": 0.5}}, "Si_O_Si_bridges": 46, "oxygens_on_one_Si": 4, "O_O_bonds": 0}, "structure_from_the_learned_potentials": {"cell_angstrom": [10.5, 10.5, 30.0], "elements": "O Si O Si O O O Si Si Si Si O O O O O O O Si O O O O O O O O Si Si O O O Si Si Si Si O O O O O Si O Si Si O O Si O O O Si Si Si O O Si O O O O O O O O O O Si Si O O Si O O O Hf Hf O O O O Hf Hf O O Hf O O O Hf Hf O Hf O O O O O O Hf Hf Hf O Hf Hf O O O O O O O O O Hf Hf Hf O O O O Hf Hf O O O Hf O O Hf O Hf Hf O Hf O O O O Hf O O O O O O O Po Po O O O Po O O Po Po O O O O Po O O O O Po Po", "tags": "000111001000100001110011001000101100001100001110000111111100111110111110122111221122221221111121112222111211111111122221222222111121212122122222111111111111111111111111", "positions_angstrom": [[5.39, 8.342, 5.974], [2.246, 3.444, 6.058], [2.34, 6.485, 8.042], [2.491, 8.902, 11.557], [9.112, 5.171, 10.865], [1.984, 4.634, 15.27], [1.194, 2.421, 5.34], [0.856, 8.887, 6.556], [7.832, 4.39, 10.208], [4.861, 2.137, 6.672], [2.404, 6.354, 6.413], [0.125, 1.775, 7.665], [9.555, 9.557, 10.601], [1.341, 10.381, 6.119], [5.27, 7.155, 8.29], [6.27, 3.005, 6.684], [5.158, 4.375, 8.533], [3.239, 3.72, 10.033], [1.752, 1.275, 11.359], [5.69, 6.652, 12.705], [3.773, 2.955, 5.765], [7.704, 4.504, 8.568], [9.23, 1.165, 17.519], [4.033, 4.683, 12.265], [3.962, 6.274, 6.044], [1.108, 8.76, 8.154], [2.554, 8.065, 10.172], [6.443, 4.4, 7.537], [5.823, 9.786, 6.588], [7.312, 9.922, 5.999], [7.272, 0.326, 10.388], [1.628, 7.661, 5.818], [5.623, 5.084, 12.321], [6.652, 2.668, 13.968], [0.986, 2.712, 8.645], [5.941, 8.342, 9.145], [6.418, 5.698, 6.545], [5.719, 9.681, 8.216], [2.757, 10.5, 11.329], [1.002, 8.728, 12.152], [4.353, 1.982, 8.224], [0.433, 1.247, 6.162], [5.031, 0.62, 6.114], [8.786, 10.09, 6.552], [10.258, 9.772, 12.054], [5.316, 8.363, 10.634], [3.602, 8.298, 12.55], [1.553, 7.498, 9.056], [9.752, 8.802, 6.288], [9.444, 0.815, 5.7], [1.853, 4.984, 5.723], [2.751, 3.994, 11.55], [0.16, 5.141, 10.343], [5.18, 8.128, 12.237], [0.373, 0.794, 12.075], [2.369, 2.543, 12.189], [6.875, 1.757, 11.022], [5.459, 2.363, 10.481], [0.121, 3.906, 9.293], [8.699, 10.322, 8.167], [7.551, 8.342, 9.403], [6.475, 4.951, 10.934], [6.391, 4.218, 13.462], [0.373, 6.612, 9.709], [1.482, 1.732, 9.833], [2.088, 3.343, 7.657], [1.358, 4.87, 11.448], [8.29, 9.789, 9.636], [4.56, 3.109, 9.35], [8.015, 2.821, 10.573], [6.795, 1.712, 12.638], [5.295, 6.881, 6.688], [6.35, 9.604, 19.094], [7.637, 0.643, 24.656], [7.309, 9.393, 22.842], [2.976, 6.002, 20.824], [4.965, 0.663, 19.348], [1.434, 7.595, 21.045], [10.078, 0.648, 24.605], [4.78, 9.399, 22.646], [5.202, 0.841, 17.17], [10.353, 0.664, 19.138], [0.946, 4.143, 23.131], [2.386, 4.142, 24.658], [4.827, 7.647, 24.604], [8.782, 5.893, 24.231], [3.799, 9.506, 18.896], [7.637, 4.143, 24.66], [2.059, 2.393, 22.843], [7.576, 2.459, 20.642], [7.345, 5.691, 19.786], [7.921, 9.035, 15.532], [4.845, 3.924, 19.041], [1.05, 0.64, 21.005], [2.387, 0.642, 24.657], [1.348, 9.922, 18.833], [0.387, 2.308, 15.451], [3.99, 4.414, 17.251], [7.309, 2.394, 22.844], [3.531, 5.892, 24.232], [3.532, 9.391, 24.231], [6.196, 4.144, 23.132], [3.579, 2.207, 18.806], [0.144, 4.518, 19.326], [7.694, 9.516, 20.535], [2.059, 9.393, 22.843], [1.112, 4.166, 21.06], [9.313, 9.529, 13.318], [0.317, 4.839, 17.243], [9.291, 6.256, 19.147], [3.544, 0.665, 20.83], [6.809, 7.171, 18.136], [2.339, 7.281, 15.647], [2.031, 5.495, 19.083], [2.353, 2.355, 20.518], [0.945, 0.643, 23.132], [8.783, 2.393, 24.233], [10.078, 4.148, 24.601], [10.032, 2.4, 22.647], [9.221, 9.166, 19.176], [7.637, 7.643, 24.657], [0.946, 7.643, 23.129], [8.782, 9.393, 24.232], [2.386, 7.641, 24.655], [10.03, 9.402, 22.645], [10.03, 5.902, 22.646], [5.068, 7.906, 19.172], [6.638, 4.691, 18.146], [8.82, 0.84, 20.436], [2.392, 9.4, 20.511], [2.059, 5.891, 22.843], [2.427, 5.778, 17.043], [6.196, 7.643, 23.131], [0.781, 2.528, 19.104], [6.196, 0.642, 23.131], [6.52, 4.208, 21.011], [7.309, 5.892, 22.845], [10.078, 7.648, 24.602], [6.892, 7.603, 20.78], [3.532, 2.392, 24.233], [4.781, 2.399, 22.649], [4.827, 4.147, 24.604], [4.827, 0.644, 24.603], [4.78, 5.902, 22.647], [3.608, 0.019, 15.182], [8.777, 3.908, 19.892], [7.813, 6.172, 15.669], [9.484, 7.764, 17.654], [8.537, 7.612, 14.16], [0.217, 9.627, 16.276], [5.243, 8.068, 15.69], [10.193, 6.903, 14.988], [3.827, 1.856, 16.125], [1.019, 7.507, 17.816], [6.059, 9.187, 13.089], [5.842, 9.827, 15.098], [2.18, 8.966, 16.741], [3.912, 7.112, 17.719], [6.193, 2.343, 19.226], [3.842, 7.848, 20.773], [3.616, 3.964, 20.713], [5.992, 6.115, 16.552], [5.24, 2.227, 14.675], [7.933, 2.495, 14.917], [6.394, 0.617, 21.058], [4.974, 5.875, 19.761], [9.458, 0.825, 15.567], [0.026, 4.398, 15.277]]}, "structure_after_r2SCAN": {"cell_angstrom": [10.5, 10.5, 30.0], "elements": "O Si O Si O O O Si Si Si Si O O O O O O O Si O O O O O O O O Si Si O O O Si Si Si Si O O O O O Si O Si Si O O Si O O O Si Si Si O O Si O O O O O O O O O O Si Si O O Si O O O Hf Hf O O O O Hf Hf O O Hf O O O Hf Hf O Hf O O O O O O Hf Hf Hf O Hf Hf O O O O O O O O O Hf Hf Hf O O O O Hf Hf O O O Hf O O Hf O Hf Hf O Hf O O O O Hf O O O O O O O Po Po O O O Po O O Po Po O O O O Po O O O O Po Po", "tags": "000111001000100001110011001000101100001100001110000111111100111110111110122111221122221221111121112222111211111111122221222222111121212122122222111111111111111111111111", "positions_angstrom": [[5.39, 8.342, 5.974], [2.246, 3.444, 6.058], [2.34, 6.485, 8.042], [2.455, 8.909, 11.554], [9.103, 5.193, 10.859], [1.733, 4.504, 14.914], [1.194, 2.421, 5.34], [0.856, 8.887, 6.556], [7.808, 4.434, 10.208], [4.861, 2.137, 6.672], [2.404, 6.354, 6.413], [0.125, 1.775, 7.665], [9.654, 9.582, 10.452], [1.341, 10.381, 6.119], [5.27, 7.155, 8.29], [6.27, 3.005, 6.684], [5.158, 4.375, 8.533], [3.225, 3.71, 10.026], [1.722, 1.278, 11.368], [5.629, 6.718, 12.664], [3.773, 2.955, 5.765], [7.704, 4.504, 8.568], [9.059, 0.746, 16.965], [4.028, 4.699, 12.226], [3.962, 6.274, 6.044], [1.108, 8.76, 8.154], [2.544, 8.053, 10.181], [6.443, 4.4, 7.537], [5.823, 9.786, 6.588], [7.312, 9.922, 5.999], [7.321, 0.366, 10.422], [1.628, 7.661, 5.818], [5.597, 5.169, 12.22], [6.697, 2.839, 13.907], [0.986, 2.712, 8.645], [5.941, 8.342, 9.145], [6.418, 5.698, 6.545], [5.719, 9.681, 8.216], [2.716, 10.501, 11.306], [0.967, 8.73, 12.13], [4.353, 1.982, 8.224], [0.433, 1.247, 6.162], [5.031, 0.62, 6.114], [8.786, 10.09, 6.552], [10.222, 9.751, 11.959], [5.285, 8.409, 10.617], [3.562, 8.334, 12.555], [1.553, 7.498, 9.056], [9.752, 8.802, 6.288], [9.444, 0.815, 5.7], [1.853, 4.984, 5.723], [2.733, 4.0, 11.538], [0.148, 5.148, 10.331], [5.132, 8.208, 12.222], [0.334, 0.787, 12.079], [2.355, 2.548, 12.195], [6.848, 1.777, 11.058], [5.451, 2.377, 10.474], [0.121, 3.906, 9.293], [8.699, 10.322, 8.167], [7.544, 8.361, 9.437], [6.436, 5.079, 10.825], [6.463, 4.337, 13.287], [0.363, 6.613, 9.691], [1.466, 1.743, 9.844], [2.088, 3.343, 7.657], [1.339, 4.865, 11.436], [8.297, 9.809, 9.631], [4.551, 3.111, 9.344], [7.969, 2.888, 10.667], [6.669, 1.736, 12.67], [5.295, 6.881, 6.688], [5.904, 9.622, 18.718], [7.006, 0.643, 24.246], [6.678, 9.393, 22.432], [2.41, 5.999, 20.442], [4.469, 0.664, 18.994], [0.874, 7.592, 20.62], [9.446, 0.648, 24.195], [4.149, 9.399, 22.236], [4.641, 0.83, 16.838], [9.915, 0.593, 18.768], [0.315, 4.143, 22.721], [1.755, 4.142, 24.248], [4.196, 7.648, 24.194], [8.151, 5.893, 23.821], [3.347, 9.483, 18.544], [7.006, 4.143, 24.25], [1.428, 2.393, 22.433], [7.097, 2.445, 20.29], [6.86, 5.694, 19.507], [7.999, 8.977, 15.398], [4.413, 3.91, 18.74], [0.518, 0.608, 20.602], [1.756, 0.642, 24.247], [0.876, 9.835, 18.398], [0.357, 2.21, 15.166], [3.647, 4.377, 16.88], [6.678, 2.394, 22.434], [2.9, 5.892, 23.822], [2.901, 9.392, 23.821], [5.565, 4.144, 22.722], [3.12, 2.245, 18.48], [-0.342, 4.435, 18.891], [7.209, 9.526, 20.19], [1.428, 9.393, 22.433], [0.578, 4.167, 20.652], [9.106, 9.472, 13.036], [-0.098, 4.738, 16.799], [8.849, 6.187, 18.778], [3.012, 0.655, 20.443], [6.426, 7.177, 17.849], [2.154, 7.162, 15.189], [1.532, 5.46, 18.659], [1.864, 2.357, 20.149], [0.314, 0.643, 22.722], [8.152, 2.394, 23.823], [9.446, 4.148, 24.191], [9.4, 2.4, 22.237], [8.781, 9.058, 18.896], [7.006, 7.643, 24.247], [0.315, 7.643, 22.719], [8.151, 9.393, 23.822], [1.755, 7.642, 24.245], [9.399, 9.402, 22.235], [9.399, 5.902, 22.236], [4.639, 7.91, 18.839], [6.217, 4.714, 17.782], [8.275, 0.83, 19.937], [1.871, 9.368, 20.115], [1.428, 5.892, 22.433], [2.03, 5.7, 16.625], [5.565, 7.643, 22.721], [0.295, 2.472, 18.714], [5.564, 0.642, 22.721], [5.931, 4.162, 20.582], [6.678, 5.892, 22.435], [9.446, 7.648, 24.192], [6.361, 7.611, 20.422], [2.9, 2.392, 23.823], [4.15, 2.399, 22.239], [4.196, 4.147, 24.194], [4.196, 0.645, 24.193], [4.149, 5.902, 22.237], [3.771, 0.319, 14.478], [8.276, 3.92, 19.583], [7.496, 6.236, 15.472], [9.055, 7.692, 17.422], [8.31, 7.555, 13.97], [0.549, 9.833, 15.256], [4.979, 8.382, 15.73], [9.955, 6.732, 14.625], [3.616, 2.033, 15.63], [0.667, 7.517, 17.268], [6.016, 9.233, 13.085], [5.712, 10.032, 15.021], [2.024, 8.823, 16.312], [3.506, 7.058, 17.361], [5.752, 2.323, 18.821], [3.306, 7.813, 20.372], [3.091, 3.996, 20.344], [5.627, 6.118, 16.285], [5.377, 2.632, 14.849], [8.08, 2.701, 14.681], [5.866, 0.625, 20.673], [4.55, 5.884, 19.381], [9.494, 0.652, 15.027], [-0.225, 4.187, 14.846]]}, "run_times": ["melt and quench of 2 cells with the learned potential PET-MAD, 64 runs (168 atoms): 2,073 to 5,626 s each on 4 vCPUs (AMD EPYC, Intel Xeon).", "r²SCAN relaxation, 128 runs (168 atoms): 518 to 2,267 s each on 16 vCPUs (AMD EPYC, Intel Xeon).", "HSE06 single point, 4 runs (168 atoms): 678 to 897 s each on 16 vCPUs (AMD EPYC)."]}